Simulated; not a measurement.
{"material": "amorphous SiO₂/largely crystalline HfO₂ with an oxide layer of 75% Ge and 25% Be", "family": "dipole layers between amorphous silica and largely crystalline hafnia", "design": {"dopant": "Ge", "codopant": "Be", "share": 25}, "added_cations_1e14_per_cm2": {"Be": 1.81, "Ge": 5.44}, "method": "Learned potentials made this structure. NEP89 quenched the two films, and PET-MAD relaxed them, and then, with every mass set to 25 u, melted the middle of the stack at 5000 K, held it at 3200 K for 4.5 ps, cooled it to 1400 K in 9 ps and then to 100 K, and relaxed it. r²SCAN at 500 eV (PAW, Γ point, dipole correction) then relaxed it for up to 12 steps, towards 0.12 eV/Å. Atoms tagged 0 stayed where the potentials put them, and those tagged 2 moved as one body. The undoped stacks' and crystalline oxides' values were calculated beforehand in the DFT code, with the same PAW files. A threshold shift is the vacuum step of a blank, which is the same stack with a layer of HfO₂, less this stack's.", "check_against_measurements": "This method missed its check: for six elements, differences between mean shifts were 0.32 V off, where 0.25 was allowed and predicting no change gives 0.44. That supports a large change's direction, and not its size. The other quantities are unchecked. No measured shift was compared for Be. No measured shift was compared for Ge.", "limits": "There is no silicon channel, gate metal or fixed charge, and the layer was put at the interface by hand. The potentials have no explicit long-range electrostatics. PET-MAD's energies favour large dipoles more than r²SCAN's do, so it probably exaggerates differences between layers. The slab's free faces can set its gap. The melt's height is fixed by an assumed volume for each oxide, which the added thickness mostly repeats.", "note": "This is one small glass. Its step scatters from glass to glass by 0.6 to 1.2 V, depending on the layer, so only the mean of many is a prediction. A state's shares are as the DFT code divides it among the atoms, and another division would give other shares.", "zero_of_the_shifts": "The blank only adds HfO₂ to HfO₂, which should shift nothing, yet its vacuum step lies 0.26 ± 0.05 V from that of the stack with no layer, for an unknown cause. So the zero of these shifts is unsure by about that much, and those from the blank were mostly more negative than the measured ones. This layer's mean shift is negative from the blank and positive from the stack with no layer, so the calculation doesn't show which way it moves a threshold.", "threshold_shift_of_all_cells_V": {"mean": -0.013, "standard_error": 0.083, "cells": 125, "mean_from_the_stack_with_no_layer": 0.26}, "r2SCAN": {"vacuum_step_hafnia_less_silica_eV": -1.845, "slab_gap_eV": 4.247, "highest_filled_state_shares": {"O": 0.95, "Si": 0.0, "Hf": 0.04, "Ge": 0.0, "Be": 0.0}, "lowest_empty_state_shares": {"O": 0.53, "Si": 0.02, "Hf": 0.26, "Ge": 0.19, "Be": 0.0}, "threshold_shift_V": -0.158, "largest_force_left_eV_per_angstrom": 0.078, "dopants": {"Be": {"effective_coordination_number": 2.78, "oxygen_bond_angstrom": 1.561, "share_of_its_oxygens_on_Si": 0.5, "share_of_its_oxygens_on_Hf": 0.33}, "Ge": {"effective_coordination_number": 4.24, "oxygen_bond_angstrom": 1.781, "share_of_its_oxygens_on_Si": 0.23, "share_of_its_oxygens_on_Hf": 0.64}}, "Si_O_Si_bridges": 42, "oxygens_on_one_Si": 12, "O_O_bonds": 0}, "structure_from_the_learned_potentials": {"cell_angstrom": [10.5, 10.5, 29.0], "elements": "O O Si O Si Si Si O O O O Si O O O O O O O Si O Si O Si O Si Si O O Si O Si O O O O O Si O O Si O Si Si O O Si O O O O Si Si O O O Si O Si O O O O O O O O Si O Si Si O Hf O O Hf O Hf O O Hf O Hf O O O O O Hf Hf O O Hf O O O O Hf O O Hf O O O O O O O Hf Hf O O O O Hf O Hf O Hf Hf O O Hf Hf Hf O O Hf O O Hf O Hf O O O O Hf O Hf O O O O O O O O Ge O O Be O Ge Be O O O O O Ge O Ge O Ge Ge", "tags": "0111000110110110100101010110110110111100010001011111101100011000100111012211111112222121122112112121121111221221212222211222112122222111221121211111111111111111111111", "positions_angstrom": [[1.367, 3.552, 9.051], [0.736, 4.975, 11.253], [6.721, 5.061, 9.626], [3.092, 3.72, 11.197], [2.68, 0.043, 7.256], [1.785, 3.06, 7.554], [7.221, 2.867, 5.939], [4.86, 10.243, 13.299], [8.976, 9.807, 11.006], [1.906, 1.447, 7.488], [6.835, 8.271, 11.079], [5.44, 7.465, 11.156], [5.672, 4.278, 8.643], [1.321, 5.352, 16.516], [5.086, 7.244, 12.688], [3.459, 10.0, 8.602], [7.116, 0.364, 14.208], [0.466, 3.497, 6.629], [2.461, 7.602, 8.581], [10.312, 2.302, 12.867], [6.526, 1.433, 5.538], [5.651, 10.336, 14.695], [8.234, 2.994, 7.292], [7.415, 9.693, 10.598], [9.153, 5.465, 6.562], [4.873, 6.043, 13.718], [5.917, 7.376, 16.029], [6.089, 9.77, 6.772], [6.384, 0.281, 11.184], [4.991, 0.649, 11.92], [8.081, 5.749, 8.88], [10.428, 9.049, 10.864], [0.966, 2.357, 11.664], [5.876, 3.805, 6.152], [2.299, 0.539, 14.435], [1.044, 9.674, 11.83], [5.726, 6.129, 10.326], [1.523, 3.637, 10.731], [10.291, 7.312, 7.875], [7.688, 7.738, 7.35], [4.943, 3.433, 7.463], [4.763, 1.128, 15.494], [8.811, 6.591, 7.682], [9.366, 3.856, 6.409], [3.839, 0.305, 6.108], [4.057, 8.238, 10.691], [5.399, 0.698, 6.504], [3.542, 0.458, 11.261], [8.782, 5.512, 12.188], [10.388, 7.108, 18.173], [3.421, 6.124, 14.399], [10.281, 6.086, 11.981], [8.012, 4.079, 12.243], [5.242, 8.067, 8.562], [7.138, 4.086, 10.868], [0.185, 3.149, 14.222], [3.756, 8.474, 9.133], [8.5, 3.417, 5.02], [6.584, 8.789, 7.94], [5.196, 2.245, 12.109], [10.25, 7.442, 11.1], [1.533, 9.385, 6.959], [3.312, 3.668, 7.252], [7.314, 9.8, 8.988], [9.04, 8.72, 13.658], [0.505, 9.265, 9.352], [5.182, 1.82, 7.695], [3.186, 1.822, 14.995], [9.046, 2.869, 12.053], [4.105, 3.379, 12.44], [1.046, 8.33, 8.138], [2.349, 2.622, 16.119], [8.421, 9.718, 22.446], [4.923, 0.653, 23.973], [6.509, 9.997, 18.486], [0.494, 3.531, 16.138], [2.595, 7.289, 18.08], [6.765, 8.373, 19.788], [8.296, 1.813, 19.362], [4.966, 4.245, 20.265], [10.023, 3.039, 19.699], [10.168, 5.586, 22.164], [1.416, 4.467, 22.45], [3.171, 0.33, 22.161], [3.169, 5.577, 22.155], [8.303, 7.076, 19.473], [10.171, 0.335, 22.153], [7.395, 3.823, 13.741], [1.385, 5.713, 18.75], [6.671, 7.053, 23.546], [1.419, 0.652, 23.974], [5.007, 7.052, 19.588], [2.619, 6.916, 15.988], [1.416, 3.094, 23.924], [9.904, 0.827, 13.4], [10.146, 2.212, 17.529], [4.916, 3.095, 23.928], [8.701, 6.044, 17.625], [3.168, 3.051, 21.968], [8.828, 4.361, 16.187], [6.693, 3.05, 19.812], [8.418, 5.906, 23.98], [3.381, 10.129, 18.633], [1.428, 7.02, 20.267], [3.249, 4.573, 18.467], [1.427, 4.159, 20.287], [10.169, 8.308, 21.967], [6.67, 8.307, 21.963], [5.109, 5.504, 18.349], [10.17, 7.056, 23.552], [4.92, 5.904, 23.969], [10.173, 10.104, 18.679], [10.171, 3.059, 21.966], [4.783, 1.627, 20.34], [3.171, 7.05, 23.543], [3.17, 8.303, 21.959], [10.172, 1.802, 23.548], [6.672, 0.334, 22.156], [6.671, 1.8, 23.551], [3.24, 3.047, 19.876], [10.143, 4.592, 18.44], [8.421, 0.652, 23.974], [1.42, 9.717, 22.445], [3.17, 1.8, 23.552], [10.085, 8.297, 19.803], [7.442, 1.949, 16.352], [8.42, 8.347, 23.919], [3.186, 8.226, 19.794], [4.919, 8.345, 23.917], [8.422, 3.094, 23.922], [4.92, 4.462, 22.449], [6.671, 5.582, 22.158], [8.42, 4.469, 22.451], [5.913, 8.955, 15.554], [9.211, 10.251, 15.966], [8.439, 4.071, 20.417], [1.422, 8.346, 23.918], [4.921, 9.716, 22.445], [1.589, 1.769, 19.426], [8.742, 0.808, 17.577], [1.422, 5.905, 23.975], [6.87, 4.584, 18.466], [6.665, 3.055, 21.97], [1.5, 9.522, 20.192], [4.945, 4.678, 12.877], [0.264, 6.454, 13.511], [6.831, 7.056, 17.35], [3.336, 8.801, 15.77], [5.017, 0.383, 19.056], [1.446, 0.181, 16.962], [0.956, 8.278, 15.319], [2.235, 10.483, 11.664], [5.409, 1.965, 18.112], [7.397, 3.609, 15.492], [5.78, 2.216, 16.609], [4.565, 6.681, 16.706], [6.114, 6.362, 14.769], [4.942, 9.445, 20.368], [5.748, 3.738, 16.077], [8.994, 6.966, 15.873], [1.948, 9.777, 15.598], [3.317, 2.802, 13.734], [8.784, 10.34, 14.292], [8.401, 9.406, 20.404], [1.475, 0.151, 18.716], [9.954, 7.571, 14.605]]}, "structure_after_r2SCAN": {"cell_angstrom": [10.5, 10.5, 29.0], "elements": "O O Si O Si Si Si O O O O Si O O O O O O O Si O Si O Si O Si Si O O Si O Si O O O O O Si O O Si O Si Si O O Si O O O O Si Si O O O Si O Si O O O O O O O O Si O Si Si O Hf O O Hf O Hf O O Hf O Hf O O O O O Hf Hf O O Hf O O O O Hf O O Hf O O O O O O O Hf Hf O O O O Hf O Hf O Hf Hf O O Hf Hf Hf O O Hf O O Hf O Hf O O O O Hf O Hf O O O O O O O O Ge O O Be O Ge Be O O O O O Ge O Ge O Ge Ge", "tags": "0111000110110110100101010110110110111100010001011111101100011000100111012211111112222121122112112121121111221221212222211222112122222111221121211111111111111111111111", "positions_angstrom": [[1.367, 3.552, 9.051], [0.758, 5.048, 11.205], [6.724, 5.083, 9.61], [3.165, 3.935, 11.105], [2.68, 0.043, 7.256], [1.785, 3.06, 7.554], [7.221, 2.867, 5.939], [4.901, 10.389, 13.133], [8.988, 9.92, 10.986], [1.906, 1.447, 7.488], [6.855, 8.373, 11.109], [5.477, 7.538, 11.142], [5.672, 4.278, 8.643], [1.456, 5.581, 16.246], [5.134, 7.359, 12.682], [3.459, 10.0, 8.602], [7.167, 0.634, 14.03], [0.466, 3.497, 6.629], [2.461, 7.602, 8.581], [10.396, 2.427, 12.782], [6.526, 1.433, 5.538], [5.702, 10.578, 14.499], [8.234, 2.994, 7.292], [7.427, 9.78, 10.582], [9.153, 5.465, 6.562], [5.082, 6.116, 13.673], [6.108, 7.666, 15.856], [6.089, 9.77, 6.772], [6.374, 0.403, 11.05], [4.972, 0.79, 11.756], [8.081, 5.749, 8.88], [10.437, 9.144, 10.865], [1.106, 2.422, 11.63], [5.876, 3.805, 6.152], [2.35, 0.794, 14.109], [1.05, 9.825, 11.799], [5.782, 6.189, 10.327], [1.593, 3.734, 10.693], [10.291, 7.312, 7.875], [7.688, 7.738, 7.35], [4.943, 3.433, 7.463], [4.783, 1.369, 15.254], [8.811, 6.591, 7.682], [9.366, 3.856, 6.409], [3.839, 0.305, 6.108], [4.071, 8.275, 10.689], [5.399, 0.698, 6.504], [3.505, 0.616, 11.144], [8.816, 5.556, 12.154], [10.562, 7.262, 17.952], [3.641, 6.054, 14.361], [10.303, 6.156, 11.933], [8.079, 4.103, 12.167], [5.242, 8.067, 8.562], [7.176, 4.1, 10.821], [0.237, 3.36, 14.067], [3.756, 8.474, 9.133], [8.5, 3.417, 5.02], [6.584, 8.789, 7.94], [5.208, 2.376, 11.964], [10.239, 7.537, 11.101], [1.533, 9.385, 6.959], [3.312, 3.668, 7.252], [7.314, 9.8, 8.988], [9.059, 8.879, 13.541], [0.505, 9.265, 9.352], [5.182, 1.82, 7.695], [3.198, 2.051, 14.794], [9.159, 2.943, 11.898], [4.212, 3.58, 12.314], [1.046, 8.33, 8.138], [2.36, 2.807, 15.938], [8.692, 9.954, 22.085], [5.194, 0.889, 23.612], [6.734, 10.425, 18.14], [0.544, 3.762, 15.978], [2.745, 7.537, 17.753], [6.979, 8.592, 19.379], [8.506, 2.022, 19.235], [5.221, 4.472, 19.89], [10.323, 3.192, 19.358], [10.439, 5.822, 21.803], [1.687, 4.703, 22.089], [3.442, 0.566, 21.8], [3.44, 5.813, 21.794], [8.51, 7.268, 19.282], [10.442, 0.571, 21.792], [7.491, 3.771, 13.662], [1.601, 5.917, 18.456], [6.941, 7.289, 23.185], [1.689, 0.888, 23.613], [5.192, 7.265, 19.295], [2.765, 7.116, 15.722], [1.687, 3.33, 23.563], [9.999, 0.98, 13.388], [10.202, 2.354, 17.319], [5.186, 3.331, 23.567], [8.849, 6.207, 17.464], [3.439, 3.287, 21.607], [8.888, 4.524, 16.009], [7.036, 3.366, 19.562], [8.688, 6.142, 23.619], [3.562, 10.299, 18.35], [1.71, 7.215, 19.981], [3.468, 4.815, 18.122], [1.682, 4.34, 19.924], [10.44, 8.545, 21.606], [6.94, 8.543, 21.602], [5.301, 5.716, 18.031], [10.441, 7.292, 23.191], [5.19, 6.14, 23.608], [10.386, 10.305, 18.372], [10.442, 3.295, 21.605], [5.213, 1.868, 20.069], [3.441, 7.286, 23.182], [3.44, 8.539, 21.598], [10.442, 2.038, 23.187], [6.942, 0.57, 21.795], [6.941, 2.036, 23.19], [3.562, 3.206, 19.425], [10.404, 4.733, 18.074], [8.692, 0.888, 23.613], [1.69, 9.953, 22.084], [3.441, 2.036, 23.191], [10.309, 8.519, 19.494], [7.332, 2.169, 16.389], [8.69, 8.583, 23.558], [3.406, 8.42, 19.468], [5.19, 8.581, 23.556], [8.692, 3.33, 23.561], [5.19, 4.698, 22.088], [6.941, 5.818, 21.797], [8.691, 4.705, 22.09], [6.043, 9.225, 15.373], [9.144, 10.405, 15.848], [8.74, 4.362, 20.052], [1.693, 8.582, 23.557], [5.192, 9.952, 22.084], [1.811, 1.964, 19.082], [8.742, 0.917, 17.483], [1.693, 6.141, 23.614], [7.125, 4.886, 18.149], [6.936, 3.291, 21.61], [1.703, 9.73, 19.869], [5.179, 4.794, 12.755], [0.315, 6.552, 13.441], [7.004, 7.466, 17.231], [3.45, 8.964, 15.223], [5.161, 0.64, 18.758], [1.663, 0.332, 16.622], [1.017, 8.474, 15.113], [2.178, 10.756, 11.655], [4.852, 2.224, 17.776], [7.431, 3.751, 15.421], [5.61, 2.483, 16.422], [4.74, 7.016, 16.5], [6.348, 6.546, 14.68], [5.209, 9.681, 19.995], [5.76, 4.025, 15.947], [9.066, 7.138, 15.73], [2.056, 9.95, 15.211], [3.379, 3.101, 13.61], [8.795, 10.503, 14.163], [8.599, 9.659, 19.996], [1.677, 0.341, 18.371], [10.017, 7.74, 14.46]]}, "run_times": ["melt and quench of 2 cells with the learned potential PET-MAD, 64 runs (166 atoms): 2,776 to 7,722 s each on 4 vCPUs (AMD EPYC, Intel Xeon).", "r²SCAN relaxation, 128 runs (166 atoms): 108 to 814 s each on 16 vCPUs (AMD EPYC, Intel Xeon).", "HSE06 single point, 4 runs (166 atoms): 473 to 689 s each on 16 vCPUs (AMD EPYC)."]}